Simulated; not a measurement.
{"formula": "CoNiSi", "space_group": "Pnma", "property": "surface energy and work function", "of": {"face": "(0 0 1)", "termination": "Ni, with Si at 0.36 Å beneath it as cut"}, "method": {"name": "r²SCAN on a slab", "program": "dft", "known_error": "In our r²SCAN tests on four faces of Fe and Ni, work functions were 0.25 to 1.0 eV too low, and Fe's mean surface energy matched measurement; other magnets' are untested."}, "notes": ["The slab was started in the crystal's magnetic order, and no other was tried at the face.", "The surface stress is rough: in our test on one face of a metal, it went from 0.8 to 1.9 N/m with the mesh and the thickness.", "The moments are sizes, for each element's outermost atoms, however deep those lie. Each is within a sphere whose radius is about 0.4 of its atom's shortest bond, so a change in that bond at the face changes the value by that alone.", "The slab is bare and stoichiometric. A learned potential (PET-OMat) chose its cut and starting positions, from which r²SCAN relaxed it. A reconstruction may have been missed, and no other thickness was tried.", "The remaining notes are on the crystal's structure and ground state.", "r²SCAN puts the magnetic metals Cr, Fe and Co too low in energy beside many of their compounds, so one that has been made can seem unstable, most of all where that element is among its competing phases.", "r²SCAN can give a metal moments that are too large, or that the real one lacks, and can choose the wrong order."], "caution": "The crystal's structure or ground state is in some doubt; see the notes after the results.", "structure": {"cell": {"a": 4.907, "b": 3.7, "c": 7.031}, "sites": [["Co", "4c", 0.0405, 0.25, 0.2119], ["Ni", "4c", 0.1727, 0.25, 0.561], ["Si", "4c", 0.2077, 0.25, 0.8875]], "relaxed_in": "r²SCAN", "starting_structure": "a calculated one from the Materials Project", "slab": {"atoms": 48, "thickness_A": 14.1, "surface_cell": {"a": 4.91, "b": 7.4, "gamma": 90.0}}}, "values": {"surface_energy_J_per_m2": 2.23, "work_function_eV": 4.6, "tensile_surface_stress_averaged_over_directions_N_per_m": 3.8, "outer_atoms_move_out_from_slab_middle_A": {"Ni": -0.12}, "moment_within_spheres_of_topmost_atoms_μB": {"Co": 1.49}, "their_moment_within_spheres_in_the_crystal_μB": {"Co": 1.2}}, "ground_state": {"method": "r²SCAN", "program": "dft", "energy_above_hull_meV_per_atom": 6, "magnetic_order": "antiferromagnetic", "kind_of_order_is_decided_in_this_method": false}, "notes_on_the_results": {"notes": ["The cut breaks 22.0 Co–Ni (2.54 to 2.63 Å), 22.0 Ni–Si (2.29 Å), 11.0 Co–Si (2.42 Å) and 11.0 Ni–Ni (2.64 to 2.66 Å) bonds per nm², for the two new faces together.", "The remaining notes are on the crystal's structure and ground state.", "The magnetic order is undecided, since the lowest states are too close to rank with confidence."]}, "run_times": {"this_property": ["The learned potential PET-OMat, first guess at the structure, which DFT may not use (24 atoms): 11 s on 4 vCPUs (Intel Xeon).", "The learned potential PET-OMat, screening and relaxations of candidate slabs, 4 runs: from 11 s (at most 107 atoms) to 2.4 min (at most 96 atoms, 1 face) on 16 vCPUs, summing to 5.2 min.", "r²SCAN relaxation in a fixed cell (72 atoms, 24 k-points, spin-polarised, cell with vacuum, 5 steps): 4.8 min on 16 vCPUs (AMD EPYC).", "r²SCAN single point, 3 runs (spin-polarised): from 98 s (24 atoms, 960 k-points) to 4.8 min (72 atoms, 60 k-points, cell with vacuum) on 16 vCPUs (AMD EPYC), summing to 8.8 min.", "r²SCAN single point (24 atoms, 784 k-points, spin-polarised): 5 s on one H100 GPU.", "r²SCAN relaxation in a fixed cell, 2 runs (spin-polarised, cell with vacuum, 5 steps): 1.8 min (48 atoms, 40 k-points) and 2.4 min (72 atoms, 25 k-points) on 16 vCPUs (AMD EPYC).", "r²SCAN single point, 2 runs (spin-polarised, cell with vacuum): 3.3 min (72 atoms, 56 k-points) and 4.2 min (48 atoms, 96 k-points) on 16 vCPUs (AMD EPYC).", "Together these used 8.1 vCPU-hours and 5 s of an H100.", "These runs were for 3 cuts of its faces together."]}}